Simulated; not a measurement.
{"material": "amorphous SiO₂/largely crystalline HfO₂ with an oxide layer of 75% Lu and 25% Nb", "family": "dipole layers between amorphous silica and largely crystalline hafnia", "design": {"dopant": "Lu", "codopant": "Nb", "share": 25}, "added_cations_1e14_per_cm2": {"Lu": 5.44, "Nb": 1.81}, "method": "Learned potentials made this structure. NEP89 quenched the two films, and PET-MAD relaxed them, and then, with every mass set to 25 u, melted the middle of the stack at 5000 K, held it at 3200 K for 4.5 ps, cooled it to 1400 K in 9 ps and then to 100 K, and relaxed it. r²SCAN at 500 eV (PAW, Γ point, dipole correction) then relaxed it for up to 12 steps, towards 0.12 eV/Å. Atoms tagged 0 stayed where the potentials put them, and those tagged 2 moved as one body. The undoped stacks' and crystalline oxides' values were calculated beforehand in the DFT code, with the same PAW files. A threshold shift is the vacuum step of a blank, which is the same stack with a layer of HfO₂, less this stack's.", "check_against_measurements": "This method missed its check: for six elements, differences between mean shifts were 0.32 V off, where 0.25 was allowed and predicting no change gives 0.44. That supports a large change's direction, and not its size. The other quantities are unchecked. No measured shift was compared for Lu. No measured shift was compared for Nb.", "limits": "There is no silicon channel, gate metal or fixed charge, and the layer was put at the interface by hand. The potentials have no explicit long-range electrostatics. PET-MAD's energies favour large dipoles more than r²SCAN's do, so it probably exaggerates differences between layers. The slab's free faces can set its gap. The melt's height is fixed by an assumed volume for each oxide, which the added thickness mostly repeats.", "note": "This is one small glass. Its step scatters from glass to glass by 0.6 to 1.2 V, depending on the layer, so only the mean of many is a prediction. A state's shares are as the DFT code divides it among the atoms, and another division would give other shares.", "zero_of_the_shifts": "The blank only adds HfO₂ to HfO₂, which should shift nothing, yet its vacuum step lies 0.26 ± 0.05 V from that of the stack with no layer, for an unknown cause. So the zero of these shifts is unsure by about that much, and those from the blank were mostly more negative than the measured ones. This layer's mean shift is negative from the blank and positive from the stack with no layer, so the calculation doesn't show which way it moves a threshold.", "threshold_shift_of_all_cells_V": {"mean": -0.088, "standard_error": 0.078, "cells": 126, "mean_from_the_stack_with_no_layer": 0.186}, "r2SCAN": {"vacuum_step_hafnia_less_silica_eV": -0.704, "slab_gap_eV": 2.697, "highest_filled_state_shares": {"Si": 0.0, "O": 0.94, "Hf": 0.06, "Lu": 0.0, "Nb": 0.0}, "lowest_empty_state_shares": {"Si": 0.0, "O": 0.3, "Hf": 0.02, "Lu": 0.02, "Nb": 0.65}, "threshold_shift_V": -0.922, "largest_force_left_eV_per_angstrom": 0.132, "dopants": {"Lu": {"effective_coordination_number": 5.21, "oxygen_bond_angstrom": 2.202, "share_of_its_oxygens_on_Si": 0.39, "share_of_its_oxygens_on_Hf": 0.43}, "Nb": {"effective_coordination_number": 4.5, "oxygen_bond_angstrom": 1.943, "share_of_its_oxygens_on_Si": 0.09, "share_of_its_oxygens_on_Hf": 0.73}}, "Si_O_Si_bridges": 43, "oxygens_on_one_Si": 10, "O_O_bonds": 0}, "structure_from_the_learned_potentials": {"cell_angstrom": [10.5, 10.5, 29.0], "elements": "Si Si O O Si O O Si O Si Si Si O O O O Si Si O O O O Si O O O O O Si O Si O O O O O Si O Si O Si O O O O O O O O O Si O Si Si Si Si O Si O O O O O Si Si O O O O O O Si O O O O O O Hf O O O O O Hf O O Hf O Hf O O Hf O O O Hf Hf O Hf Hf O O Hf O O O O Hf Hf O Hf Hf Hf O O O O Hf O O O O O O O Hf O Hf Hf O O Hf O O O O Hf Hf Hf O Hf O O O O Lu O Lu Lu Lu O O O Nb Lu O O O Lu O O Nb O O O", "tags": "1001111011100101110100101010010110101001110001111110100011100001001110101122122121122222211111211212222112122221212111122211111121222121212111221111111111111111111111", "positions_angstrom": [[1.681, 4.407, 15.304], [10.06, 7.42, 6.184], [2.42, 7.739, 7.323], [3.818, 8.095, 9.594], [1.44, 1.245, 14.685], [0.612, 3.507, 9.33], [6.106, 5.577, 9.883], [6.4, 3.985, 6.731], [5.598, 10.327, 10.62], [2.415, 1.674, 11.836], [8.274, 2.368, 11.381], [7.18, 6.887, 5.878], [9.618, 8.591, 7.236], [3.984, 1.342, 12.098], [2.889, 2.609, 8.247], [0.776, 9.459, 9.986], [0.475, 3.598, 10.949], [7.451, 4.799, 9.46], [6.654, 5.325, 5.788], [10.409, 5.032, 11.483], [2.307, 5.9, 5.527], [6.117, 7.909, 5.147], [4.913, 5.14, 10.904], [0.992, 3.598, 6.721], [3.985, 4.252, 9.923], [8.722, 7.001, 5.318], [7.71, 2.44, 12.916], [6.251, 1.048, 8.294], [8.091, 9.01, 7.601], [5.33, 4.272, 12.16], [3.432, 8.661, 8.173], [2.116, 1.006, 10.407], [1.626, 1.037, 13.093], [0.709, 1.144, 8.168], [7.653, 3.612, 10.549], [4.889, 4.062, 7.3], [9.253, 6.157, 11.238], [2.571, 5.163, 8.001], [4.986, 8.916, 5.772], [9.786, 7.651, 11.087], [1.565, 0.138, 9.171], [4.3, 6.492, 11.553], [0.806, 8.001, 5.28], [0.138, 6.085, 6.945], [6.625, 2.439, 6.15], [5.644, 10.314, 13.391], [7.836, 1.058, 10.569], [1.627, 5.549, 14.208], [9.882, 2.476, 11.409], [8.636, 5.836, 9.776], [3.464, 7.783, 11.117], [2.778, 10.134, 8.166], [0.662, 8.466, 11.315], [1.266, 2.675, 8.056], [3.678, 4.028, 8.367], [6.469, 0.862, 6.67], [3.777, 9.102, 12.014], [4.784, 10.402, 12.042], [8.294, 7.836, 16.477], [7.447, 4.266, 7.93], [7.717, 10.283, 6.614], [4.834, 8.659, 7.379], [3.55, 8.438, 5.086], [6.809, 0.239, 9.628], [1.484, 5.181, 6.775], [7.299, 7.582, 7.364], [1.882, 3.215, 11.687], [7.693, 9.48, 9.094], [7.97, 2.735, 18.158], [5.354, 0.035, 5.745], [1.906, 7.404, 11.195], [2.321, 7.546, 5.708], [2.681, 0.849, 20.218], [8.07, 0.855, 16.183], [3.735, 4.358, 23.863], [6.181, 7.852, 23.911], [5.185, 0.682, 19.377], [6.5, 6.1, 22.099], [7.617, 0.853, 22.379], [0.326, 6.207, 18.572], [3.78, 6.097, 21.903], [0.444, 7.963, 16.574], [9.615, 6.432, 14.794], [9.034, 9.6, 21.902], [7.618, 4.352, 22.385], [8.988, 7.853, 23.86], [3.734, 0.853, 23.854], [2.369, 7.85, 22.38], [6.176, 0.848, 23.904], [1.3, 4.367, 18.636], [8.022, 5.823, 17.938], [0.63, 4.76, 16.55], [9.281, 9.818, 16.234], [5.532, 5.933, 18.123], [8.982, 0.855, 23.855], [7.913, 0.914, 20.113], [9.709, 6.3, 16.91], [10.282, 6.1, 23.488], [5.227, 7.987, 19.621], [2.369, 4.352, 22.385], [5.034, 9.598, 23.482], [6.499, 2.603, 22.096], [1.254, 9.601, 22.101], [6.763, 4.338, 18.7], [0.275, 2.499, 18.176], [6.18, 4.348, 23.914], [0.054, 0.946, 20.175], [9.028, 2.606, 21.902], [5.031, 6.099, 23.49], [2.366, 0.852, 22.383], [3.779, 2.608, 21.904], [9.078, 9.633, 19.81], [7.62, 7.85, 22.384], [4.103, 2.599, 19.745], [1.25, 6.1, 22.094], [7.792, 9.688, 18.094], [7.848, 8.043, 20.059], [5.486, 0.7, 16.436], [9.249, 2.67, 19.828], [8.986, 4.358, 23.86], [3.782, 9.598, 21.898], [1.249, 2.601, 22.093], [2.756, 9.673, 18.144], [2.742, 7.833, 20.211], [7.844, 4.135, 20.302], [2.746, 4.376, 20.1], [1.472, 7.895, 18.49], [0.234, 8.589, 19.76], [10.281, 9.6, 23.49], [4.134, 6.137, 19.767], [0.931, 7.848, 23.91], [0.925, 0.852, 23.912], [5.031, 2.601, 23.489], [1.311, 2.869, 14.914], [0.929, 4.348, 23.911], [5.207, 4.345, 20.077], [3.738, 7.851, 23.853], [4.024, 9.583, 19.849], [10.28, 2.601, 23.487], [6.888, 7.683, 18.219], [6.511, 6.297, 14.77], [6.83, 1.05, 17.99], [6.505, 9.599, 22.091], [9.028, 6.103, 21.902], [8.171, 6.188, 12.539], [3.225, 4.435, 15.936], [6.794, 1.151, 14.498], [0.25, 0.285, 15.215], [4.328, 6.412, 16.301], [3.963, 9.657, 16.211], [4.198, 2.521, 16.243], [8.308, 9.12, 14.334], [0.086, 4.093, 20.071], [5.843, 3.024, 14.94], [1.222, 0.971, 18.733], [6.722, 4.335, 13.539], [2.914, 6.287, 18.112], [3.122, 7.902, 15.391], [5.412, 2.855, 18.046], [1.248, 7.578, 14.443], [2.742, 2.455, 18.218], [10.439, 10.306, 17.891], [8.042, 7.292, 14.306], [2.842, 0.9, 15.495], [0.696, 8.861, 12.867], [5.417, 8.255, 16.91]]}, "structure_after_r2SCAN": {"cell_angstrom": [10.5, 10.5, 29.0], "elements": "Si Si O O Si O O Si O Si Si Si O O O O Si Si O O O O Si O O O O O Si O Si O O O O O Si O Si O Si O O O O O O O O O Si O Si Si Si Si O Si O O O O O Si Si O O O O O O Si O O O O O O Hf O O O O O Hf O O Hf O Hf O O Hf O O O Hf Hf O Hf Hf O O Hf O O O O Hf Hf O Hf Hf Hf O O O O Hf O O O O O O O Hf O Hf Hf O O Hf O O O O Hf Hf Hf O Hf O O O O Lu O Lu Lu Lu O O O Nb Lu O O O Lu O O Nb O O O", "tags": "1001111011100101110100101010010110101001110001111110100011100001001110101122122121122222211111211212222112122221212111122211111121222121212111221111111111111111111111", "positions_angstrom": [[2.167, 4.518, 14.904], [10.06, 7.42, 6.184], [2.42, 7.739, 7.323], [3.734, 8.068, 9.595], [1.873, 1.386, 14.477], [0.65, 3.553, 9.283], [6.212, 5.643, 9.896], [6.4, 3.985, 6.731], [5.986, 10.399, 10.794], [2.667, 1.78, 11.664], [8.508, 2.403, 11.202], [7.18, 6.887, 5.878], [9.618, 8.591, 7.236], [4.261, 1.504, 11.829], [2.889, 2.609, 8.247], [0.854, 9.526, 9.999], [0.653, 3.665, 10.898], [7.543, 4.872, 9.424], [6.654, 5.325, 5.788], [10.602, 5.114, 11.354], [2.307, 5.9, 5.527], [6.117, 7.909, 5.147], [4.995, 5.2, 10.892], [0.992, 3.598, 6.721], [4.071, 4.317, 9.894], [8.722, 7.001, 5.318], [7.881, 2.338, 12.681], [6.251, 1.048, 8.294], [8.091, 9.01, 7.601], [5.428, 4.349, 12.153], [3.432, 8.661, 8.173], [2.252, 1.075, 10.298], [2.009, 1.016, 12.91], [0.709, 1.144, 8.168], [7.84, 3.742, 10.568], [4.889, 4.062, 7.3], [9.412, 6.192, 11.08], [2.571, 5.163, 8.001], [4.986, 8.916, 5.772], [9.939, 7.682, 10.922], [1.606, 0.18, 9.152], [4.386, 6.567, 11.537], [0.806, 8.001, 5.28], [0.138, 6.085, 6.945], [6.625, 2.439, 6.15], [5.532, 10.433, 13.54], [8.151, 1.204, 10.21], [2.071, 5.628, 13.788], [10.101, 2.526, 11.383], [8.774, 5.884, 9.617], [3.555, 7.871, 11.159], [2.778, 10.134, 8.166], [0.673, 8.614, 11.348], [1.266, 2.675, 8.056], [3.678, 4.028, 8.367], [6.469, 0.862, 6.67], [3.949, 9.241, 11.922], [4.943, 10.529, 12.036], [8.793, 7.961, 16.086], [7.447, 4.266, 7.93], [7.717, 10.283, 6.614], [4.834, 8.659, 7.379], [3.55, 8.438, 5.086], [6.973, 0.302, 9.585], [1.484, 5.181, 6.775], [7.299, 7.582, 7.364], [2.092, 3.302, 11.56], [7.738, 9.463, 9.095], [8.578, 2.901, 17.762], [5.354, 0.035, 5.745], [2.004, 7.612, 11.531], [2.321, 7.546, 5.708], [3.287, 0.999, 19.81], [8.586, 1.003, 15.882], [4.389, 4.517, 23.442], [6.835, 8.011, 23.49], [5.794, 0.844, 19.081], [7.154, 6.259, 21.678], [8.271, 1.011, 21.958], [0.904, 6.34, 18.172], [4.434, 6.256, 21.482], [0.935, 8.115, 16.205], [10.032, 6.588, 14.422], [9.688, 9.759, 21.481], [8.272, 4.51, 21.964], [9.642, 8.012, 23.438], [4.388, 1.012, 23.433], [3.023, 8.008, 21.959], [6.83, 1.007, 23.483], [1.929, 4.513, 18.213], [8.578, 5.979, 17.542], [1.14, 4.892, 16.156], [9.773, 9.944, 15.954], [6.088, 6.067, 17.726], [9.636, 1.013, 23.434], [8.553, 1.062, 19.674], [10.266, 6.422, 16.537], [10.936, 6.259, 23.067], [5.814, 8.159, 19.198], [3.023, 4.51, 21.964], [5.688, 9.757, 23.061], [7.153, 2.761, 21.675], [1.908, 9.76, 21.68], [7.373, 4.492, 18.319], [0.899, 2.607, 17.739], [6.834, 4.506, 23.493], [0.704, 1.108, 19.805], [9.682, 2.764, 21.481], [5.685, 6.258, 23.069], [3.02, 1.011, 21.962], [4.433, 2.767, 21.483], [9.681, 9.745, 19.4], [8.274, 8.009, 21.963], [4.73, 2.769, 19.382], [1.904, 6.259, 21.672], [8.302, 9.794, 17.714], [8.457, 8.162, 19.647], [5.978, 0.793, 16.21], [9.882, 2.827, 19.405], [9.64, 4.517, 23.439], [4.436, 9.757, 21.477], [1.903, 2.76, 21.672], [3.255, 9.846, 17.741], [3.351, 7.978, 19.789], [8.5, 4.299, 19.886], [3.377, 4.547, 19.693], [2.062, 8.016, 18.083], [0.85, 8.724, 19.368], [10.935, 9.759, 23.068], [4.728, 6.28, 19.356], [1.585, 8.007, 23.489], [1.579, 1.011, 23.491], [5.685, 2.76, 23.068], [1.714, 3.004, 14.527], [1.583, 4.507, 23.49], [5.843, 4.516, 19.716], [4.392, 8.01, 23.432], [4.585, 9.749, 19.404], [10.934, 2.76, 23.066], [7.401, 7.828, 17.836], [6.875, 6.338, 14.567], [7.415, 1.21, 17.694], [7.159, 9.758, 21.67], [9.682, 6.261, 21.481], [8.356, 6.196, 12.354], [3.698, 4.523, 15.541], [7.197, 1.104, 14.322], [0.683, 0.469, 15.017], [4.867, 6.527, 15.877], [4.553, 9.771, 15.566], [4.701, 2.632, 15.998], [8.305, 9.269, 14.0], [0.739, 4.223, 19.649], [6.375, 3.085, 14.757], [1.819, 1.083, 18.344], [7.073, 4.371, 13.277], [3.472, 6.392, 17.71], [3.58, 7.97, 14.965], [6.02, 2.992, 17.718], [1.656, 7.646, 14.055], [3.346, 2.627, 17.87], [10.857, 10.452, 17.589], [8.362, 7.431, 14.108], [3.263, 1.073, 15.288], [0.506, 9.068, 12.861], [5.917, 8.38, 16.475]]}, "run_times": ["melt and quench of 2 cells with the learned potential PET-MAD, 64 runs (166 atoms): 3,004 to 6,030 s each on 4 vCPUs (AMD EPYC).", "r²SCAN relaxation, 127 runs (166 atoms): 113 to 1,209 s each on 16 vCPUs (AMD EPYC, Intel Xeon).", "HSE06 single point, 4 runs (166 atoms): 428 to 587 s each on 16 vCPUs (AMD EPYC)."]}